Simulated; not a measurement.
{"formula": "Sr2LuBiO6", "space_group": "P2_1/c", "property": "infrared spectrum", "method": {"name": "r²SCAN, from the harmonic vibrations at Γ and the Born charges", "program": "dft", "known_error": "In our tests of r²SCAN on 200 measured infrared and Raman lines of 41 crystals, half of the frequencies were within 1.6% and nine in ten within 7%, soft ones worst, but no intensity was compared with a measurement."}, "notes": ["By symmetry, the optical modes are 12Ag + 12Bg, seen in Raman spectra alone; and 17Au + 16Bu, seen in infrared spectra alone.", "Only a few kinds of bond are examined in naming a mode's motion, so it may also stretch others.", "The lines are at their harmonic, transverse frequencies. Stability away from Γ wasn't calculated. Intensities are areas, averaged over directions and for a mole of the formula as it's written. A relative one has the largest as 100, and is null where symmetry forbids the line. Brackets give the direction of the field that is absorbed. Only the main shares of the kinetic energy are given.", "The values leave out spin–orbit coupling.", "The remaining notes are on the crystal's structure and ground state.", "The gap in r²SCAN is typically 20 to 30% too narrow, by our tests.", "With spin–orbit coupling a gap in r²SCAN is usually too narrow, so it needn't be nearer the real one than the gap without."], "caution": "Some of these results are doubtful; see the notes after them.", "structure": {"cell": {"a": 5.859, "b": 5.949, "c": 10.175, "beta": 125.07}, "sites": [["Sr", "4e", 0.26, 0.0401, 0.7501], ["Lu", "2a", 0, 0, 0], ["Bi", "2d", 0.5, 0, 0.5], ["O", "4e", 0.1695, 0.027, 0.2556], ["O", "4e", 0.2592, 0.7047, 0.045], ["O", "4e", 0.3442, 0.2144, 0.0464]], "relaxed_in": "r²SCAN", "starting_structure": "a calculated one from the Materials Project"}, "values": {"infrared_active_lines": 33, "strongest_line_cm-1": 259, "its_intensity_km_per_mol": 1043, "total_intensity_km_per_mol": 7590, "highest_polar_longitudinal_frequency_cm-1": 641, "lines": [{"frequency_cm-1": 79, "symmetry": "Au (∥ b)", "relative_intensity": 0, "raman_active": false, "kinetic_energy": "Bi 33%, Sr 26%, Lu 26%"}, {"frequency_cm-1": 89, "symmetry": "Bu (⊥ b)", "relative_intensity": 4, "raman_active": false, "kinetic_energy": "Bi 42%, Lu 40%, O 17%"}, {"frequency_cm-1": 96, "symmetry": "Bu (⊥ b)", "relative_intensity": 2, "raman_active": false, "kinetic_energy": "Sr 62%, Lu 20%"}, {"frequency_cm-1": 97, "symmetry": "Au (∥ b)", "relative_intensity": 3, "raman_active": false, "kinetic_energy": "Sr 56%, Lu 28%"}, {"frequency_cm-1": 106, "symmetry": "Ag", "relative_intensity": null, "raman_active": true, "kinetic_energy": "Sr 74%, O 26%"}, {"frequency_cm-1": 110, "symmetry": "Au (∥ b)", "relative_intensity": 0, "raman_active": false, "kinetic_energy": "Lu 48%, Bi 36%"}, {"frequency_cm-1": 112, "symmetry": "Ag", "relative_intensity": null, "raman_active": true, "kinetic_energy": "Sr 69%, O 31%"}, {"frequency_cm-1": 113, "symmetry": "Au (∥ b)", "relative_intensity": 0, "raman_active": false, "kinetic_energy": "Sr 58%, Bi 21%, Lu 18%"}, {"frequency_cm-1": 117, "symmetry": "Bg", "relative_intensity": null, "raman_active": true, "kinetic_energy": "Sr 97%"}, {"frequency_cm-1": 122, "symmetry": "Bu (⊥ b)", "relative_intensity": 19, "raman_active": false, "kinetic_energy": "Sr 63%"}, {"frequency_cm-1": 123, "symmetry": "Ag", "relative_intensity": null, "raman_active": true, "kinetic_energy": "Sr 93%"}, {"frequency_cm-1": 137, "symmetry": "Bu (⊥ b)", "relative_intensity": 10, "raman_active": false, "kinetic_energy": "Sr 62%"}, {"frequency_cm-1": 140, "symmetry": "Au (∥ b)", "relative_intensity": 11, "raman_active": false, "kinetic_energy": "Sr 67%"}, {"frequency_cm-1": 140, "symmetry": "Bg", "relative_intensity": null, "raman_active": true, "kinetic_energy": "Sr 80%, O 20%"}, {"frequency_cm-1": 145, "symmetry": "Bg", "relative_intensity": null, "raman_active": true, "kinetic_energy": "Sr 72%, O 28%"}, {"frequency_cm-1": 152, "symmetry": "Au (∥ b)", "relative_intensity": 4, "raman_active": false, "kinetic_energy": "Bi 41%, Lu 38%, O 17%"}, {"frequency_cm-1": 152, "symmetry": "Bg", "relative_intensity": null, "raman_active": true, "kinetic_energy": "O 63%, Sr 37%"}, {"frequency_cm-1": 170, "symmetry": "Bu (⊥ b)", "relative_intensity": 29, "raman_active": false, "kinetic_energy": "Lu 59%, Bi 25%, O 16%"}, {"frequency_cm-1": 171, "symmetry": "Bg", "relative_intensity": null, "raman_active": true, "kinetic_energy": "O 98%"}, {"frequency_cm-1": 172, "symmetry": "Bu (⊥ b)", "relative_intensity": 31, "raman_active": false, "kinetic_energy": "Lu 59%, Bi 21%, O 18%"}, {"frequency_cm-1": 177, "symmetry": "Au (∥ b)", "relative_intensity": 18, "raman_active": false, "kinetic_energy": "Lu 57%, Bi 27%"}, {"frequency_cm-1": 178, "symmetry": "Ag", "relative_intensity": null, "raman_active": true, "kinetic_energy": "Sr 54%, O 46%"}, {"frequency_cm-1": 189, "symmetry": "Bu (⊥ b)", "relative_intensity": 5, "raman_active": false, "kinetic_energy": "Sr 36%, Lu 29%, O 22%"}, {"frequency_cm-1": 191, "symmetry": "Au (∥ b)", "relative_intensity": 3, "raman_active": false, "kinetic_energy": "O 60%, Lu 20%, Sr 18%"}, {"frequency_cm-1": 213, "symmetry": "Au (∥ b)", "relative_intensity": 2, "raman_active": false, "kinetic_energy": "O 59%, Bi 19%"}, {"frequency_cm-1": 225, "symmetry": "Ag", "relative_intensity": null, "raman_active": true, "kinetic_energy": "O 96%"}, {"frequency_cm-1": 226, "symmetry": "Bu (⊥ b)", "relative_intensity": 19, "raman_active": false, "kinetic_energy": "O 63%, Bi 29%"}, {"frequency_cm-1": 230, "symmetry": "Bu (⊥ b)", "relative_intensity": 22, "raman_active": false, "kinetic_energy": "O 74%, Bi 21%"}, {"frequency_cm-1": 231, "symmetry": "Au (∥ b)", "relative_intensity": 0, "raman_active": false, "kinetic_energy": "O 78%"}, {"frequency_cm-1": 259, "symmetry": "Au (∥ b)", "relative_intensity": 100, "raman_active": false, "kinetic_energy": "O 69%, Bi 28%"}, {"frequency_cm-1": 260, "symmetry": "Ag", "relative_intensity": null, "raman_active": true, "kinetic_energy": "O 96%"}, {"frequency_cm-1": 277, "symmetry": "Bg", "relative_intensity": null, "raman_active": true, "kinetic_energy": "O 92%"}, {"frequency_cm-1": 288, "symmetry": "Bu (⊥ b)", "relative_intensity": 21, "raman_active": false, "kinetic_energy": "O 77%"}, {"frequency_cm-1": 291, "symmetry": "Au (∥ b)", "relative_intensity": 0, "raman_active": false, "kinetic_energy": "O 90%"}, {"frequency_cm-1": 294, "symmetry": "Ag", "relative_intensity": null, "raman_active": true, "kinetic_energy": "O 98%"}, {"frequency_cm-1": 304, "symmetry": "Bu (⊥ b)", "relative_intensity": 70, "raman_active": false, "kinetic_energy": "O 84%"}, {"frequency_cm-1": 316, "symmetry": "Bu (⊥ b)", "relative_intensity": 84, "raman_active": false, "kinetic_energy": "O 86%"}, {"frequency_cm-1": 324, "symmetry": "Bg", "relative_intensity": null, "raman_active": true, "kinetic_energy": "O 97%"}, {"frequency_cm-1": 343, "symmetry": "Bu (⊥ b)", "relative_intensity": 0, "raman_active": false, "kinetic_energy": "O 94%"}, {"frequency_cm-1": 346, "symmetry": "Au (∥ b)", "relative_intensity": 3, "raman_active": false, "kinetic_energy": "O 88%"}, {"frequency_cm-1": 364, "symmetry": "Bg", "relative_intensity": null, "raman_active": true, "kinetic_energy": "O 99%"}, {"frequency_cm-1": 375, "symmetry": "Ag", "relative_intensity": null, "raman_active": true, "kinetic_energy": "O 100%"}, {"frequency_cm-1": 380, "symmetry": "Ag", "relative_intensity": null, "raman_active": true, "kinetic_energy": "O 100%"}, {"frequency_cm-1": 410, "symmetry": "Au (∥ b)", "relative_intensity": 5, "raman_active": false, "kinetic_energy": "O 89%"}, {"frequency_cm-1": 410, "symmetry": "Bg", "relative_intensity": null, "raman_active": true, "kinetic_energy": "O 100%"}, {"frequency_cm-1": 524, "symmetry": "Ag", "relative_intensity": null, "raman_active": true, "kinetic_energy": "O 100%", "motion": "stretches Bi–O and Lu–O"}, {"frequency_cm-1": 526, "symmetry": "Bg", "relative_intensity": null, "raman_active": true, "kinetic_energy": "O 100%", "motion": "stretches Bi–O and Lu–O"}, {"frequency_cm-1": 527, "symmetry": "Ag", "relative_intensity": null, "raman_active": true, "kinetic_energy": "O 100%", "motion": "stretches Bi–O and Lu–O"}, {"frequency_cm-1": 530, "symmetry": "Bu (⊥ b)", "relative_intensity": 6, "raman_active": false, "kinetic_energy": "O 96%", "motion": "stretches Bi–O and Lu–O"}, {"frequency_cm-1": 532, "symmetry": "Au (∥ b)", "relative_intensity": 12, "raman_active": false, "kinetic_energy": "O 96%", "motion": "stretches Bi–O and Lu–O"}, {"frequency_cm-1": 535, "symmetry": "Au (∥ b)", "relative_intensity": 84, "raman_active": false, "kinetic_energy": "O 96%", "motion": "stretches Bi–O and Lu–O"}, {"frequency_cm-1": 541, "symmetry": "Bu (⊥ b)", "relative_intensity": 83, "raman_active": false, "kinetic_energy": "O 97%", "motion": "stretches Bi–O and Lu–O"}, {"frequency_cm-1": 543, "symmetry": "Au (∥ b)", "relative_intensity": 0, "raman_active": false, "kinetic_energy": "O 96%", "motion": "stretches Bi–O and Lu–O"}, {"frequency_cm-1": 550, "symmetry": "Bu (⊥ b)", "relative_intensity": 77, "raman_active": false, "kinetic_energy": "O 97%", "motion": "stretches Bi–O and Lu–O"}, {"frequency_cm-1": 639, "symmetry": "Bg", "relative_intensity": null, "raman_active": true, "kinetic_energy": "O 99%", "motion": "stretches Bi–O and Lu–O"}, {"frequency_cm-1": 665, "symmetry": "Ag", "relative_intensity": null, "raman_active": true, "kinetic_energy": "O 100%", "motion": "stretches Bi–O and Lu–O"}, {"frequency_cm-1": 668, "symmetry": "Bg", "relative_intensity": null, "raman_active": true, "kinetic_energy": "O 100%", "motion": "stretches Lu–O and Bi–O"}]}, "ground_state": {"method": "r²SCAN", "program": "dft", "energy_above_hull_meV_per_atom": 0, "magnetic_order": "none"}, "notes_on_the_results": {"notes": ["The second strongest line, at 535 cm⁻¹, is 84% as strong as the strongest, so a small error could make them change places.", "The Born charges, as means over directions and each element's atoms, are 2.47 for Sr, 4.31 for Lu, 4.77 for Bi and −2.34 for O. A line's dipole needn't follow from the mean Born charges, since their principal values run from −3.34 to −1.72 for O."]}, "run_times": {"this_property": ["r²SCAN DFPT Γ-point phonons, permittivity and Born charges with their ground state (20 atoms, 60 k-points, further k-points of its own for the field's response): 8.1 min on 4 vCPUs (Intel Xeon Platinum 8375C)."]}}